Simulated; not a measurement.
{"formula": "Ta4FeC2", "space_group": "Cmcm", "property": "magnetic ground state among collinear orders", "method": {"name": "r²SCAN", "program": "dft", "known_error": "On metals of V to Ni other than oxides and halides in our tests, it told rightly whether a magnet has a net moment or is an antiferromagnet in 82 of 96, made strong magnets' net moments 14% too large on average, and gave moments to 13 of 22 that have no magnetic order. Its competing phases and elements may have used any of our builds. Put on one zero, their energies agreed within 0.13 meV per atom in nine of ten, but about one magnetic run in fifty ended in another state."}, "notes": ["The moments are spins alone, and a site's is that within a sphere whose radius is about 0.4 of its atom's shortest bond.", "A label such as Ta1 counts that element's sites, in the structure's order.", "The values with spin–orbit coupling rest on a further run, with no atom moved and the spins started along c. All the others leave it out.", "The polarisation is averaged over about 0.1 eV.", "Moments that are too large can reverse the polarisation's sign, as they do in iron.", "r²SCAN puts the magnetic metals Cr, Fe and Co too low in energy beside many of their compounds, so one that has been made can seem unstable, most of all where that element is among its competing phases.", "In our tests r²SCAN made most magnetic metals' net moments too large, a few by over half. A weak moment can be several times too large, and even a large one may not be real."], "caution": "Some of these results are doubtful; see the notes after them.", "values": {"magnetic_order": "ferromagnetic", "kind_of_order_is_decided_in_this_method": true, "net_moment_μB_per_formula_unit": 1.42, "magnetisation_T": 0.18, "site_moments_μB": {"Ta1": 0.03, "Ta2": -0.07, "Ta3": -0.04, "Fe": 1.67}, "spin_polarisation_at_fermi_level_percent": 6, "with_spin_orbit": {"sizes_of_spin_moments_μB": {"Fe": 1.7}, "net_spin_moment_μB_per_formula_unit": 1.47}, "without_it_on_the_same_k_points": {"sizes_of_spin_moments_μB": {"Fe": 1.7}, "net_spin_moment_μB_per_formula_unit": 1.46}, "list_of_orders": [{"order": "parallel spins", "energy_meV_per_magnetic_atom": 0}, {"order": "spins opposed in none of the Fe–Fe pairs at 3.15 Å, all at 5.53 Å and none at 6.03 Å", "energy_meV_per_magnetic_atom": 7.1}, {"order": "spins opposed in none of the Fe–Fe pairs at 3.15 Å, all at 5.53 Å and half at 6.03 Å", "energy_meV_per_magnetic_atom": 30}, {"order": "spins opposed in none of the Fe–Fe pairs at 3.15 Å, none at 5.53 Å and half at 6.03 Å", "energy_meV_per_magnetic_atom": 30}, {"order": "spins opposed in all of the Fe–Fe pairs at 3.15 Å, half at 5.53 Å and none at 6.03 Å", "energy_meV_per_magnetic_atom": 47}]}, "structure": {"cell": {"a": 3.153, "b": 10.592, "c": 11.136}, "sites": [["Ta", "4a", 0, 0, 0], ["Ta", "4c", 0, 0.4278, 0.25], ["Ta", "8f", 0, 0.2697, 0.611], ["Fe", "4c", 0, 0.1092, 0.25], ["C", "8f", 0, 0.3648, 0.0618]], "relaxed_in": "r²SCAN", "starting_structure": "a calculated one from the Alexandria database"}, "ground_state": {"method": "r²SCAN", "program": "dft", "energy_above_hull_meV_per_atom": 104}, "notes_on_the_results": {"notes": ["By their coarse meshes of k-points, the list's energies can be several meV off.", "This is the lowest state found from 19 collinear starts. The list's distances and energies, per Fe, are from rougher runs with fewer k-points, on the structure relaxed from parallel spins. With the two compared states relaxed and with the full k-points, the best other state lies 5.1 meV per Fe higher. The list leaves out further states, from +32 up."]}}